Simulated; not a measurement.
{"formula": "K4GeSe4", "space_group": "P-43n", "property": "point defect", "of": {"defect": "Se on Ge's site", "site": ["Ge", "2a", 0, 0, 0]}, "method": {"name": "r²SCAN+rVV10 supercell at one k-point, searched from several starting structures in PBEsol, corrected for its size, and set against HSE06's band edges", "program": "VASP 6.6.1, with our DFT code for the band edges and the permittivity, our DFT code for the search for higher spins, and pydefect 0.10.1 for the correction"}, "notes": ["The remaining notes are on the crystal's structure and ground state.", "The gap in r²SCAN+rVV10 is typically 20 to 30% too narrow, by our tests."], "caution": "Some of these results are doubtful; see the notes after them.", "values": {"host_band_gap_eV": 3.23, "stable_charges": [1, 0, -1, -2], "further_charges_may_be_stable": true, "transition_levels": [{"charges": "+1/0", "above_valence_band_eV": 0.67, "below_conduction_band_eV": 2.56}, {"charges": "0/-1", "above_valence_band_eV": 2.34, "below_conduction_band_eV": 0.89}, {"charges": "-1/-2", "above_valence_band_eV": 2.68, "below_conduction_band_eV": 0.56}], "formation_energy_with_fermi_level_at_valence_band_top_eV": {"+1": 0.52, "0": 1.19, "-1": 3.54, "-2": 6.21}, "formation_energy_with_fermi_level_in_mid_gap_eV": 1.19, "growth_for_these_energies": {"favours_the_defect": "most", "chemical_potentials_from_elements_at_0_K_eV": {"Se": -0.34, "Ge": -1.84}, "in_equilibrium_with": ["solid K₂Se₂ from the Materials Project", "solid K₂Se₃ from the Materials Project"]}, "opposite_growth": {"chemical_potentials_from_elements_at_0_K_eV": {"Se": -1.2, "Ge": -0.56}, "in_equilibrium_with": ["solid K₃GeSe₃ from the Materials Project", "solid K₂Se from the Materials Project"], "adds_to_formation_energy_eV": 2.13}, "unpaired_electrons": {"+1": 1, "0": 0, "-1": 1, "-2": 0}, "capture_of_a_carrier": {"charge_before": -1, "captures": "hole", "zero_phonon_line_eV": 2.34, "relaxation_energy_eV": 0.99, "mean_phonon_energy_meV": 15, "huang_rhys_factor": 64.7, "classical_barrier_to_nonradiative_capture_eV": 0.46, "emission_peak_if_radiative_eV": 1.35, "emission_width_at_300_K_eV": 0.54}}, "structure": {"cell": {"a": 13.19}, "sites": [["K", "8e", 0.1498, 0.1498, 0.1498], ["K", "24i", 0.089, 0.3507, 0.8677], ["Ge", "2a", 0, 0, 0], ["Ge", "6c", 0.25, 0.5, 0], ["Se", "8e", 0.3969, 0.3969, 0.3969], ["Se", "24i", 0.0984, 0.3472, 0.614]], "relaxed_in": "r²SCAN+rVV10", "starting_structure": "a calculated one from the Materials Project"}, "ground_state": {"method": "r²SCAN+rVV10", "program": "our DFT code", "energy_above_hull_meV_per_atom": 0, "magnetic_order": "none"}, "notes_on_the_results": {"notes": ["Charges from +2 to −2 were calculated, in a supercell of 72 atoms whose images lie 13.2 Å apart. There, at one mean-value k-point, away from Γ, VASP relaxed 17 defect structures with PBEsol, and then, with r²SCAN+rVV10, the best at each charge that the defect held. A relaxation stops, often at its first step in the second functional, once it is predicted to gain under 4 meV more in the first or 8 meV in the second, and that gain is counted. One that runs out of steps may have up to 50 meV left. The size correction (after Kumagai and Oba) uses a static permittivity of 6.6. Of two sites it is on the one that is lowest at a charge of +2, by 0.03 eV in PBEsol. Its other charges were started only there, and on another site its levels may differ.", "Aligned by the mean electrostatic potential, HSE06's valence-band top lies 0.35 eV below r²SCAN+rVV10's, and its conduction-band bottom 0.26 eV above r²SCAN+rVV10's, whose gap is 2.62 eV with the supercell's settings. Unless it is said below, a deep level stays put while those edges move, so its depth changes by that edge's shift.", "At a charge of +1, with one unpaired electron and 84% of the atoms' spin on four Se, it has 4 Se at 2.41 Å, where Ge had 4 Se at 2.36 Å. At a charge of 0, it has 4 Se at 2.49 Å, where Ge had 4 Se at 2.36 Å. At a charge of −1, with one unpaired electron and 74% of the atoms' spin on two Se, it has 3 Se at 2.52 Å and 1 K at 3.07 Å, where Ge had 4 Se at 2.36 Å (of which 1 Se is now 3.09 Å away), and lies 0.5 Å off the site. At a charge of −2, it has 3 Se at 2.56 Å and 1 K at 2.98 Å, where Ge had 4 Se at 2.36 Å (of which 1 Se is now 3.84 Å away), and lies 0.9 Å off the site.", "Where a closed shell's last filled and first empty orbitals lay close in energy and were at least partly localised, our DFT code relaxed it in r²SCAN+rVV10 both without spin and as a triplet. For the charge of +2, where they lay 0.06 eV apart, the triplet puts a hole into the valence band, and so isn't counted as a state of the defect; its total energy is 0.09 eV higher than the closed shell's. With the true, wider gap the defect might hold such a triplet, so the spin at +2 is unsure in r²SCAN+rVV10. No state with opposed spins and no net moment was sought.", "At a charge of −1 the defect can capture a hole from the valence-band top, which frees 2.34 eV. The atoms then move, by 6.0 amu^½ Å in mass-weighted distance, and give 0.99 eV to phonons, so the emission peaks at 1.35 eV. Of that relaxation, 0.18 eV is the correction for the cell's size, mostly for the ions' polarisation beyond it. The motion and its forces are only those within the cell. By the forces that set off that motion, the phonons' mean energy is 15 meV, and so the Huang–Rhys factor is 65. That makes the band 0.29 eV wide at half its height in the cold, and 0.54 eV at 300 K. The two states' parabolas cross 0.46 eV up, which is the classical barrier to capture without light. Any error in HSE06's gap passes into these energies. Stiff modes rule the phonons' mean energy, so the Huang–Rhys factor is a lower bound. The hole is taken from its band's edge, though by this method it first traps itself in this crystal, by 0.50 eV, which would lower the zero-phonon line by as much. In our tests in GaN, this method's emission peaks were 0.15 to 0.9 eV too low.", "This method gives each carrier all of its band edge's move from r²SCAN to HSE06, or none of it, though a carrier may really take a part. Carriers that several atoms near the defect share are given none, which may leave the calculated state too low at a charge of +2 and +1. So the energy at a charge of +2 turns on that, and isn't settled.", "These numbers aren't settled, and are only for information. With the Fermi level at the valence-band top, the formation energy came out at 0.69 eV at a charge of +2.", "With the Fermi level less than 0.13 eV below the conduction-band bottom its energy is below zero, so it would form until it had pushed the Fermi level back.", "By this method, the last electron at a charge of −2 is bound hardly more deeply, if at all, than one that traps itself in the perfect crystal, which gains 0.49 eV with its self-interaction avoided. So it may belong or pass to the host, and that charge may not be stable. Only the nearest neighbours are listed, so longer bonds may be left out. HSE06 often makes so wide a gap too narrow, by a few tenths of an eV or, in the widest, by over 2 eV, so levels may lie further from one edge or both than is given, and one just inside the true gap may be missed. The edges' error also passes into the formation energies of charged states, and of those with a shallow or localised carrier."], "on_the_method": {"known_error": "This sort of defect wasn't checked systematically, but donors' levels deeper than 0.1 eV were 0.4 eV from measured ones on average, and anion vacancies' 0.6 eV; formation energies were 0.5 eV off for Schottky and Frenkel pairs, nearly all in halides, and a like calculation of neutral oxygen vacancies was 0.8 eV off."}}, "run_times": {"this_property": ["Our DFT code, r²SCAN single point (72 atoms, 4 k-points): 59 s on 4 vCPUs (Intel Xeon).", "Our DFT code, r²SCAN single point (72 atoms, 3×3×3 k-mesh): 55 s on 16 vCPUs (Intel Xeon).", "Our DFT code, r²SCAN single point with band energies, 4 runs (72 atoms): from 40 s (4 k-points, bands at 7 k-points) to 63 s (4 k-points, bands at 6 k-points) on 16 vCPUs (Intel Xeon), summing to 3.5 min.", "Our DFT code, HSE06 single point with band energies (72 atoms, 4 k-points, bands at 1 k-point): 46 min on 32 vCPUs (Intel Xeon).", "Our DFT code, r²SCAN DFPT Γ-point phonons, permittivity and Born charges with their ground state (72 atoms, 2×2×2 k-mesh, 4×4×4 k-mesh for the field's response in a reduced basis): 2.3 h on 32 vCPUs (Intel Xeon).", "pydefect, finite-size charge corrections, 19 runs: 2 to 5 s each on 4 vCPUs, summing to 63 s.", "Our DFT code, r²SCAN+rVV10 relaxation of a supercell's atoms, to compare its spins (72 atoms, 1 k-point, 3 steps): 6.0 min on 4 vCPUs (Intel Xeon).", "Our DFT code, r²SCAN+rVV10 relaxation of a supercell's atoms, to compare its spins (72 atoms, 1 k-point, spin-polarised, 3 steps): 1.8 min on 16 vCPUs (Intel Xeon).", "Its runs, timed or not, include those on the perfect crystal, and any on an element, but not those behind its hull of competing phases."]}}